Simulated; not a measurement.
{"step": "cyclo[CH(SiCl2)CHCHCHCH]* → (Cp)* + SiCl2*", "abbreviations": {"Cp": "cyclopentadienyl, C5H5"}, "face": "tetragonal MoSi₂(112)", "about": "Part of a network of reactions for the thermal atomic layer deposition of MoSi2 on itself. The slab was cut from the crystal at rev-vdW-DF2's lattice (a = 3.215, c = 7.867 Å), and is 8.3 Å thick, with its lowest 57% of atoms held and Si outermost. In rev-vdW-DF2 it had the lowest surface energy of 19 endings of 9 low-index faces that aren't polar, each in its smallest cell, at chemical potentials midway between those of the film's equilibria with its two neighbouring solids. In rev-vdW-DF2's tests of this slab with Cl, CO and an adatom, a finer k-mesh than the energies' moved an energy of adsorption by up to 0.02 eV (1.8%), a wider cell (where the site was the same) by 0.03 eV (2.3%), and more held layers by 0.09 eV (7.4%), where the percentages are of those energies' mean size. Its outer atoms shift off their symmetric places, in patterns that lie within 0.02 eV a cell of one another. The film is taken to be this form of the crystal, though it may grow in another, or be amorphous.", "method": "Plane-wave PAW DFT in our DFT code. rev-vdW-DF2 made the structures and vibrations, from starts that learned potentials proposed, and r²SCAN+rVV10, optB88-vdW and RPBE are single points on those structures. optB88-vdW is close kin to rev-vdW-DF2, so their agreement shows little, and RPBE has no dispersion, so it binds large fragments too weakly. A star marks what is adsorbed. Each fragment is alone in its cell on a clean face, where a film that grows is crowded and rough. Energies are electronic, with no zero-point energy unless they say so. The slab is Mo24Si60, with its lowest 48 atoms held, in a cell of 1.24 nm² by 25 Å, with a dipole correction. Its k-mesh is 2×2 shifted for structures and 3×3 for energies, which are extrapolated from a Gaussian smearing of 0.2 eV. Each energy had a search for lower electronic states. rev-vdW-DF2's also tested for a magnet, and the other methods have spin only where it found one. Wavenumbers are with the slab held still, so by the reduced mass the stretch of a bond to one of its atoms is too low, by up to about half where that atom is much the lighter. Reactants and products are each at their lowest found, and apart, from runs that aren't among those timed here. Atoms count as bonded within 1.22 times the sum of their covalent radii plus 0.1 Å, and hollows of different stacking aren't told apart.", "search": "The learned potential PET-MAD began 18 scans and 40 guesses with the bonds half made, and refined the lowest, which it also tried at 24 other places. Another learned potential climbed from 32 copies of the lowest tops. DFT tried 3 of the lowest paths, and a lower one may exist. Moves between sites and conformers are taken to be faster than the step. One calculator jumped between all these structures, which is the likely cause of any warning on its trajectory's energy.", "known_errors": ["Against 15 barriers of small molecules on Ru, Rh, Ir and NiAl, derived from measurements (three are those of functionals that match molecular beams, one of them RPBE), the mean absolute error was 0.41 eV (46% of the mean size) in rev-vdW-DF2, 0.50 (55%) in r²SCAN+rVV10, 0.35 (39%) in optB88-vdW and 0.16 (18%) in RPBE. On average rev-vdW-DF2 put the 7 from the gas 0.56 eV (77%) too low, the 5 splittings on the surface 0.29 eV (31%) too low and the 3 recombinations 0.28 eV (22%) too high. In rev-vdW-DF2, 29 differences between them of over 0.2 eV (0.87 on average) were 58% off, and 86% had the right sign. So rev-vdW-DF2 missed our pass mark (0.2 eV and 25%, with differences under 50% off and 85% right in sign). RPBE met it. Trends between faces are barely tested. No measured case had a halogen, a precursor or a large ligand, or was on Mo or a silicide.", "A random 162 steps were searched again on PET-MAD alone, about three times as hard and from another seed. In rev-vdW-DF2 its top was over 0.1 eV lower (about 14% of a typical barrier) in 24, and that much higher in 11. Only 10 of the lower ones were converged saddles that lead to the products, and those were at most 0.5 eV lower.", "As a test of the program alone, VASP made r²SCAN+rVV10 single points on the same structures for 1099 steps of smaller fragments without spin. Its barriers differed from our DFT code's by a mean 0.004 eV (0.6% of their mean size), and by at most 0.03."], "outcome": "The top is a saddle that was converged on DFT's forces, with a negative curvature along its mode. DFT relaxations from its two sides gave the structures before and after it. Those could stop at 0.05 eV/Å, so either may be a shelf and no true minimum.", "top_above_the_reactants_eV": {"rev-vdW-DF2": 1.23, "r²SCAN+rVV10": 1.35, "optB88-vdW": 1.25, "RPBE": 1.1, "range": "0.25 eV, 20% of their mean size (0.12 eV without RPBE)"}, "reaction_energy_eV": {"rev-vdW-DF2": 0.63, "r²SCAN+rVV10": 0.61, "optB88-vdW": 0.57, "RPBE": 0.27, "range": "0.36 eV, 69% of their mean size (0.06 eV without RPBE)", "signs": "agree"}, "rates": {"about": "By transition-state theory, at kT/h over the highest in free energy of the top and the two sides, with no tunnelling, diffusion or count of equivalent paths. Where two fragments meet, a constant is per site, and is to be multiplied by both coverages. The adsorbate's atoms vibrate harmonically on a rigid slab, with imaginary modes and those under 50 cm⁻¹ raised to that, which understates the entropy of what is loosely bound.", "°C": [200, 300, 400], "forward": {"rev-vdW-DF2_zero_point_change_to_the_top_eV": -0.06, "rev-vdW-DF2_prefactor_over_the_top_at_300_°C_per_s": "3.5e+13", "log10_rate_constant_per_s": {"rev-vdW-DF2": [1.0, 3.2, 4.9], "r²SCAN+rVV10": [-0.3, 2.2, 4.0], "optB88-vdW": [0.8, 3.1, 4.7], "RPBE": [2.3, 4.4, 5.8], "range": [2.6, 2.2, 1.8], "range_without_RPBE": [1.3, 1.0, 0.9]}}, "backward": {"rev-vdW-DF2_zero_point_change_to_the_top_eV": -0.05, "rev-vdW-DF2_prefactor_over_the_top_at_300_°C_per_s": "3.2e+12", "log10_rate_constant_per_s": {"rev-vdW-DF2": [6.6, 7.6, 8.4], "r²SCAN+rVV10": [5.1, 6.4, 7.4], "optB88-vdW": [5.7, 6.9, 7.8], "RPBE": [4.1, 5.6, 6.6], "range": [2.5, 2.0, 1.8], "range_without_RPBE": [1.5, 1.2, 1.0]}}}, "in_rev-vdW-DF2": {"apart": {"cyclo[CH(SiCl2)CHCHCHCH]*": "Si to 1 Mo and 1 Si; C to 1 Si (×4)", "(Cp)*": "C to 1 Si (×3)", "SiCl2*": "Si to 1 Mo and 1 Si"}, "along_the_path": {"before": {"eV_against_the_top_on_the_structures_mesh": -0.66, "parting_Si2–C4_Å": 1.92, "bonded": "Cl to 1 Si; Si to 1 Mo and 1 Si; C to 1 Si (×2)"}, "top": {"eV_against_the_top_on_the_structures_mesh": 0.0, "parting_Si2–C4_Å": 2.4, "bonded": "Cl to 1 Si; Si to 1 Mo and 2 Si; C to 1 Si (×3)"}, "after": {"eV_against_the_top_on_the_structures_mesh": -0.52, "parting_Si2–C4_Å": 3.42, "bonded": "Si to 1 Mo and 2 Si; C to 1 Si (×3)"}}, "at_the_top": {"bonds_to_the_slab_Å": {"Cl1–Si(s)": [2.7], "Si2–Mo(s)": [2.43], "Si2–Si(s)": [2.78, 2.88], "C6–Si(s)": [2.0], "C8–Si(s)": [1.95], "C10–Si(s)": [2.04]}, "own_bonds_Å": {"Cl1–Si2": 2.18, "Si2–Cl3": 2.11, "Si2–C4": 2.4, "C4–C6": 1.5, "C6–C8": 1.55, "C8–C10": 1.55, "C4–C12": 1.38, "C10–C12": 1.47}, "bader_charge_e": -1.68, "bader_charges_e": {"Cl1": -0.7, "Si2": 1.31, "Cl3": -0.74, "C4": -0.2, "C6": -0.53, "C8": -0.54, "C10": -0.47, "C12": -0.02}, "work_function_eV": {"clean": 4.58, "with_it": 4.21}, "d_band_centre_of_the_bonded_atoms_when_clean_eV": -0.28, "largest_move_of_a_slab_atom_Å": 0.51, "wavenumbers_cm-1": "231i 55 79 93 136 141 145 193 226 244 258 358 404 415 471 592 616 656 725 793 822 857 879 928 967 978 1013 1020 1063 1146 1202 1217 1299 1438 2941 2963 2982 3029 3085", "structure_Å": "Cl1 0.00 0.00 2.51; Si2 -1.57 -0.98 1.36; Cl3 -3.24 -0.41 2.54; C4 -1.43 -3.07 2.52; H5 -1.45 -2.31 3.30; C6 -2.67 -3.70 1.94; H7 -3.58 -3.58 2.55; C8 -2.27 -5.18 1.68; H9 -2.87 -5.91 2.26; C10 -0.75 -5.27 1.94; H11 -0.43 -6.10 2.61; C12 -0.37 -3.95 2.45; H13 0.64 -3.72 2.81; Si(s) 0.68 0.09 -0.10; Mo(s) -1.47 -1.26 -1.05; Si(s) -3.05 -2.98 0.12; Si(s) -2.45 -5.45 -0.25; Si(s) 0.04 -5.78 0.13"}}, "doubts": ["Some of these results are doubtful; see the notes after them."], "notes_on_the_results": {"doubts": ["cyclo[CH(SiCl2)CHCHCHCH]* moves an atom of the slab by 1.02 Å, so it doesn't simply lie on the face as that was cut.", "(Cp)* moves an atom of the slab by 1.29 Å, so it doesn't simply lie on the face as that was cut."]}, "run_times": ["a search for a fragment's poses with the learned potential PET-MAD (97 atoms): 680 s on 16 vCPUs (AMD EPYC).", "a search for a step's saddles with the learned potential PET-MAD (97 atoms): 1,258 s on 16 vCPUs (AMD EPYC).", "rev-vdW-DF2 search for a saddle and its ends in our DFT code, with the learned potential PET-MAD choosing the steps, 2 runs (97 atoms): 745 to 1,344 s each on 16 vCPUs (AMD EPYC, Intel Xeon).", "rev-vdW-DF2 relaxation of a slab in our DFT code (84 atoms): 23 s on 16 vCPUs (AMD EPYC).", "rev-vdW-DF2 single point on a slab in our DFT code, with a search for lower electronic states, 3 runs (84 to 97 atoms): 16 to 298 s each on 16 vCPUs (AMD EPYC).", "r²SCAN+rVV10 single point on a slab in our DFT code, with a search for lower electronic states, 2 runs (84 to 97 atoms): 92 to 318 s each on 16 vCPUs (AMD EPYC, Intel Xeon).", "optB88-vdW single point on a slab in our DFT code, with a search for lower electronic states, 2 runs (84 to 97 atoms): 29 to 39 s each on 16 vCPUs (AMD EPYC).", "RPBE single point on a slab in our DFT code, with a search for lower electronic states, 2 runs (84 to 97 atoms): 33 to 41 s each on 16 vCPUs (AMD EPYC).", "searches for saddles and their ends with a learned potential, and not DFT (97 atoms): 33 s on one shared H100.", "rev-vdW-DF2 force constants of an adsorbate by finite differences in our DFT code, 3 runs (97 atoms): 304 to 553 s each on 16 vCPUs (AMD EPYC, Intel Xeon)."]}